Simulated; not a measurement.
{"series": "The resistance that guests add to the Σ9 (221)[1-10] symmetric tilt boundary of NiAl (CsCl type)", "what_changes": "the guest", "about": "These values are gathered from the members' own records, and the series may have further members that aren't given here. A pair of members is compared in the methods that have both. The methods disagree on it if two put it in opposite orders, each by more than any stated margin, and it's otherwise too close to tell if one is within that margin. Signs are counted likewise. A percentage is null where the mean size is within the margin. Agreement between methods doesn't show that they're right.", "quantities": [{"quantity": "the added specific resistance at 1.35 guests per nm², in fΩ m²", "methods_and_checks": [{"for": ["Al in place of Ni", "B as an interstitial", "C as an interstitial", "Cl in place of Al", "Cl in place of Ni", "Cu in place of Al", "Cu in place of Ni", "F as an interstitial", "H as an interstitial", "Mg in place of Ni", "Mo in place of Al", "Mo in place of Ni", "N as an interstitial", "Ni in place of Al", "O as an interstitial", "P in place of Al", "P in place of Ni", "Ru in place of Al", "Ru in place of Ni", "S in place of Al", "S in place of Ni", "Si in place of Al", "Si in place of Ni", "Sn in place of Ni", "Ta in place of Al", "Ta in place of Ni", "Ti in place of Al", "Ti in place of Ni", "W in place of Al", "W in place of Ni", "Zn in place of Ni"], "about": "Landauer transmission from plane-wave DFT, in r²SCAN, PBEsol and LAK (the meta-GGA of Lebeda, Aschebrock and Kümmel), across one flat, ordered boundary that r²SCAN relaxed from potentials' proposals. The resistance leaves out the perfect crystals' ballistic one. We found no usable measurement of what a known amount of an impurity adds to a boundary's resistance. On elemental metals' clean boundaries this method missed its lab check, as in earlier studies, since real polycrystals resisted up to several times as much. The guests are an ordered array, relaxed from the lowest site that a dilute search found."}, {"for": ["Co in place of Al", "Co in place of Ni", "Mn in place of Al", "Mn in place of Ni"], "about": "The resistance leaves out the perfect crystals' ballistic one. We found no usable measurement of what a known amount of an impurity adds to a boundary's resistance. On elemental metals' clean boundaries this method missed its lab check, as in earlier studies, since real polycrystals resisted up to several times as much. The guests are an ordered array, relaxed from the lowest site that a dilute search found."}], "members": [{"member": "Al in place of Ni", "note": "The clean boundary has 1.11 fΩ m² in r²SCAN. Few or none of the search's random starts led straight to this form, so a lower one may well exist. In r²SCAN and PBEsol and LAK this cell or the clean one lacks the second, refined self-consistent run, so their difference is less sure.", "r²SCAN": -0.04, "PBEsol": -0.04, "LAK": -0.05}, {"member": "B as an interstitial", "note": "The clean boundary has 1.11 fΩ m² in r²SCAN. Few or none of the search's random starts led straight to this form, so a lower one may well exist. In r²SCAN and PBEsol and LAK this cell or the clean one lacks the second, refined self-consistent run, so their difference is less sure.", "r²SCAN": 0.13, "PBEsol": 0.12, "LAK": 0.15}, {"member": "C as an interstitial", "note": "The clean boundary has 1.11 fΩ m² in r²SCAN. Few or none of the search's random starts led straight to this form, so a lower one may well exist. In r²SCAN and PBEsol and LAK this cell or the clean one lacks the second, refined self-consistent run, so their difference is less sure.", "r²SCAN": 0.01, "PBEsol": 0.01, "LAK": 0.0}, {"member": "Cl in place of Al", "note": "The clean boundary has 1.11 fΩ m² in r²SCAN. Few or none of the search's random starts led straight to this form, so a lower one may well exist. In r²SCAN and PBEsol and LAK this cell or the clean one lacks the second, refined self-consistent run, so their difference is less sure.", "r²SCAN": 0.03, "PBEsol": 0.03, "LAK": 0.02}, {"member": "Cl in place of Ni", "note": "The clean boundary has 1.11 fΩ m² in r²SCAN. Few or none of the search's random starts led straight to this form, so a lower one may well exist. In r²SCAN and PBEsol and LAK this cell or the clean one lacks the second, refined self-consistent run, so their difference is less sure.", "r²SCAN": 0.09, "PBEsol": 0.1, "LAK": 0.08}, {"member": "Co in place of Al", "r²SCAN": 0.08, "PBEsol": 0.09, "LDA": 0.1}, {"member": "Co in place of Ni", "r²SCAN": -0.01, "PBEsol": 0.0, "LDA": 0.0}, {"member": "Cu in place of Al", "note": "The clean boundary has 1.11 fΩ m² in r²SCAN. Few or none of the search's random starts led straight to this form, so a lower one may well exist. In r²SCAN and PBEsol and LAK this cell or the clean one lacks the second, refined self-consistent run, so their difference is less sure.", "r²SCAN": -0.01, "PBEsol": 0.0, "LAK": -0.01}, {"member": "Cu in place of Ni", "note": "The clean boundary has 1.11 fΩ m² in r²SCAN. Few or none of the search's random starts led straight to this form, so a lower one may well exist. In r²SCAN and PBEsol and LAK this cell or the clean one lacks the second, refined self-consistent run, so their difference is less sure.", "r²SCAN": -0.04, "PBEsol": -0.04, "LAK": -0.04}, {"member": "F as an interstitial", "note": "The clean boundary has 1.11 fΩ m² in r²SCAN. Few or none of the search's random starts led straight to this form, so a lower one may well exist. In r²SCAN and PBEsol and LAK this cell or the clean one lacks the second, refined self-consistent run, so their difference is less sure.", "r²SCAN": 0.12, "PBEsol": 0.11, "LAK": 0.12}, {"member": "H as an interstitial", "note": "The clean boundary has 1.11 fΩ m² in r²SCAN. Few or none of the search's random starts led straight to this form, so a lower one may well exist. In r²SCAN and PBEsol and LAK this cell or the clean one lacks the second, refined self-consistent run, so their difference is less sure.", "r²SCAN": -0.01, "PBEsol": 0.0, "LAK": -0.01}, {"member": "Mg in place of Ni", "note": "The clean boundary has 1.11 fΩ m² in r²SCAN. Few or none of the search's random starts led straight to this form, so a lower one may well exist. In r²SCAN and PBEsol and LAK this cell or the clean one lacks the second, refined self-consistent run, so their difference is less sure.", "r²SCAN": -0.05, "PBEsol": -0.04, "LAK": -0.06}, {"member": "Mn in place of Al", "r²SCAN": 0.03, "PBEsol": 0.03, "LDA": 0.04}, {"member": "Mn in place of Ni", "r²SCAN": -0.02, "PBEsol": 0.01, "LDA": 0.02}, {"member": "Mo in place of Al", "note": "The clean boundary has 1.11 fΩ m² in r²SCAN. Few or none of the search's random starts led straight to this form, so a lower one may well exist. In r²SCAN and PBEsol and LAK this cell or the clean one lacks the second, refined self-consistent run, so their difference is less sure.", "r²SCAN": 0.11, "PBEsol": 0.12, "LAK": 0.11}, {"member": "Mo in place of Ni", "note": "The clean boundary has 1.11 fΩ m² in r²SCAN. Few or none of the search's random starts led straight to this form, so a lower one may well exist. In r²SCAN and PBEsol and LAK this cell or the clean one lacks the second, refined self-consistent run, so their difference is less sure.", "r²SCAN": 0.14, "PBEsol": 0.14, "LAK": 0.12}, {"member": "N as an interstitial", "note": "The clean boundary has 1.11 fΩ m² in r²SCAN. Few or none of the search's random starts led straight to this form, so a lower one may well exist. In r²SCAN and PBEsol and LAK this cell or the clean one lacks the second, refined self-consistent run, so their difference is less sure.", "r²SCAN": 0.13, "PBEsol": 0.12, "LAK": 0.15}, {"member": "Ni in place of Al", "note": "The clean boundary has 1.11 fΩ m² in r²SCAN. Few or none of the search's random starts led straight to this form, so a lower one may well exist. In r²SCAN and PBEsol and LAK this cell or the clean one lacks the second, refined self-consistent run, so their difference is less sure.", "r²SCAN": 0.06, "PBEsol": 0.07, "LAK": 0.07}, {"member": "O as an interstitial", "note": "The clean boundary has 1.11 fΩ m² in r²SCAN. Few or none of the search's random starts led straight to this form, so a lower one may well exist. In r²SCAN and PBEsol and LAK this cell or the clean one lacks the second, refined self-consistent run, so their difference is less sure.", "r²SCAN": 0.05, "PBEsol": 0.04, "LAK": 0.05}, {"member": "P in place of Al", "note": "The clean boundary has 1.11 fΩ m² in r²SCAN. Few or none of the search's random starts led straight to this form, so a lower one may well exist. In r²SCAN and PBEsol and LAK this cell or the clean one lacks the second, refined self-consistent run, so their difference is less sure.", "r²SCAN": -0.06, "PBEsol": -0.06, "LAK": -0.07}, {"member": "P in place of Ni", "note": "The clean boundary has 1.11 fΩ m² in r²SCAN. Few or none of the search's random starts led straight to this form, so a lower one may well exist. In r²SCAN and PBEsol and LAK this cell or the clean one lacks the second, refined self-consistent run, so their difference is less sure.", "r²SCAN": -0.03, "PBEsol": -0.03, "LAK": -0.03}, {"member": "Ru in place of Al", "note": "The clean boundary has 1.11 fΩ m² in r²SCAN. Few or none of the search's random starts led straight to this form, so a lower one may well exist. In r²SCAN and PBEsol and LAK this cell or the clean one lacks the second, refined self-consistent run, so their difference is less sure.", "r²SCAN": 0.12, "PBEsol": 0.11, "LAK": 0.12}, {"member": "Ru in place of Ni", "note": "The clean boundary has 1.11 fΩ m² in r²SCAN. Few or none of the search's random starts led straight to this form, so a lower one may well exist. In r²SCAN the guest hardly binds to this boundary, if at all, so it wouldn't gather there. Its site lies 1.4 Å from the plane. In r²SCAN and PBEsol and LAK this cell or the clean one lacks the second, refined self-consistent run, so their difference is less sure.", "r²SCAN": -0.02, "PBEsol": -0.01, "LAK": -0.03}, {"member": "S in place of Al", "note": "The clean boundary has 1.11 fΩ m² in r²SCAN. Few or none of the search's random starts led straight to this form, so a lower one may well exist. In r²SCAN and PBEsol and LAK this cell or the clean one lacks the second, refined self-consistent run, so their difference is less sure.", "r²SCAN": -0.02, "PBEsol": -0.02, "LAK": -0.03}, {"member": "S in place of Ni", "note": "The clean boundary has 1.11 fΩ m² in r²SCAN. Few or none of the search's random starts led straight to this form, so a lower one may well exist. In r²SCAN and PBEsol and LAK this cell or the clean one lacks the second, refined self-consistent run, so their difference is less sure.", "r²SCAN": 0.1, "PBEsol": 0.09, "LAK": 0.1}, {"member": "Si in place of Al", "note": "The clean boundary has 1.11 fΩ m² in r²SCAN. Few or none of the search's random starts led straight to this form, so a lower one may well exist. In r²SCAN and PBEsol and LAK this cell or the clean one lacks the second, refined self-consistent run, so their difference is less sure.", "r²SCAN": -0.05, "PBEsol": -0.05, "LAK": -0.06}, {"member": "Si in place of Ni", "note": "The clean boundary has 1.11 fΩ m² in r²SCAN. Few or none of the search's random starts led straight to this form, so a lower one may well exist. In r²SCAN and PBEsol and LAK this cell or the clean one lacks the second, refined self-consistent run, so their difference is less sure.", "r²SCAN": -0.08, "PBEsol": -0.07, "LAK": -0.09}, {"member": "Sn in place of Ni", "note": "The clean boundary has 1.11 fΩ m² in r²SCAN. Few or none of the search's random starts led straight to this form, so a lower one may well exist. In r²SCAN and PBEsol and LAK this cell or the clean one lacks the second, refined self-consistent run, so their difference is less sure.", "r²SCAN": 0.0, "PBEsol": -0.01, "LAK": -0.01}, {"member": "Ta in place of Al", "note": "The clean boundary has 1.11 fΩ m² in r²SCAN. Few or none of the search's random starts led straight to this form, so a lower one may well exist. In r²SCAN and PBEsol and LAK this cell or the clean one lacks the second, refined self-consistent run, so their difference is less sure.", "r²SCAN": 0.05, "PBEsol": 0.05, "LAK": 0.04}, {"member": "Ta in place of Ni", "note": "The clean boundary has 1.11 fΩ m² in r²SCAN. Few or none of the search's random starts led straight to this form, so a lower one may well exist. In r²SCAN and PBEsol and LAK this cell or the clean one lacks the second, refined self-consistent run, so their difference is less sure.", "r²SCAN": 0.06, "PBEsol": 0.07, "LAK": 0.04}, {"member": "Ti in place of Al", "note": "The clean boundary has 1.11 fΩ m² in r²SCAN. Few or none of the search's random starts led straight to this form, so a lower one may well exist. In r²SCAN and PBEsol and LAK this cell or the clean one lacks the second, refined self-consistent run, so their difference is less sure.", "r²SCAN": 0.03, "PBEsol": 0.03, "LAK": 0.03}, {"member": "Ti in place of Ni", "note": "The clean boundary has 1.11 fΩ m² in r²SCAN. Few or none of the search's random starts led straight to this form, so a lower one may well exist. In r²SCAN and PBEsol and LAK this cell or the clean one lacks the second, refined self-consistent run, so their difference is less sure.", "r²SCAN": 0.02, "PBEsol": 0.03, "LAK": 0.0}, {"member": "W in place of Al", "note": "The clean boundary has 1.11 fΩ m² in r²SCAN. Few or none of the search's random starts led straight to this form, so a lower one may well exist. In r²SCAN and PBEsol and LAK this cell or the clean one lacks the second, refined self-consistent run, so their difference is less sure.", "r²SCAN": 0.1, "PBEsol": 0.1, "LAK": 0.1}, {"member": "W in place of Ni", "note": "The clean boundary has 1.11 fΩ m² in r²SCAN. Few or none of the search's random starts led straight to this form, so a lower one may well exist. In r²SCAN and PBEsol and LAK this cell or the clean one lacks the second, refined self-consistent run, so their difference is less sure.", "r²SCAN": 0.12, "PBEsol": 0.13, "LAK": 0.1}, {"member": "Zn in place of Ni", "note": "The clean boundary has 1.11 fΩ m² in r²SCAN. Few or none of the search's random starts led straight to this form, so a lower one may well exist. In r²SCAN and PBEsol and LAK this cell or the clean one lacks the second, refined self-consistent run, so their difference is less sure.", "r²SCAN": -0.06, "PBEsol": -0.06, "LAK": -0.07}], "agreement": {"margin": 0.033, "PBEsol against r²SCAN": {"on_each_member's_sign": {"agree": 22, "disagree": 0, "too_close_to_tell": 13}, "on_each_pair's_order": {"agree": 400, "disagree": 0, "too_close_to_tell": 195}, "mean_difference": 0.00257, "mean_absolute_difference_as_percent_of_the_mean_size": 11.1, "mean_absolute_difference_in_changes_between_members_as_percent_of_their_mean_size": 12.2}, "LAK against r²SCAN": {"on_each_member's_sign": {"agree": 21, "disagree": 0, "too_close_to_tell": 10}, "on_each_pair's_order": {"agree": 326, "disagree": 0, "too_close_to_tell": 139}, "mean_difference": -0.00516, "mean_absolute_difference_as_percent_of_the_mean_size": 13.4, "mean_absolute_difference_in_changes_between_members_as_percent_of_their_mean_size": 13.0}, "LDA against r²SCAN": {"on_each_member's_sign": {"agree": 1, "disagree": 0, "too_close_to_tell": 3}, "on_each_pair's_order": {"agree": 4, "disagree": 0, "too_close_to_tell": 2}, "mean_difference": 0.02, "mean_absolute_difference_as_percent_of_the_mean_size": 57.1, "mean_absolute_difference_in_changes_between_members_as_percent_of_their_mean_size": 29.4}}}, {"quantity": "the added specific resistance at 4.06 guests per nm², in fΩ m²", "methods_and_checks": [{"for": ["Al in place of Ni", "B as an interstitial", "C as an interstitial", "Cl in place of Al", "Cl in place of Ni", "Cu in place of Al", "Cu in place of Ni", "F as an interstitial", "H as an interstitial", "Mg in place of Ni", "Mo in place of Al", "Mo in place of Ni", "N as an interstitial", "Ni in place of Al", "O as an interstitial", "P in place of Al", "P in place of Ni", "Ru in place of Al", "Ru in place of Ni", "S in place of Al", "S in place of Ni", "Si in place of Al", "Si in place of Ni", "Sn in place of Ni", "Ta in place of Al", "Ta in place of Ni", "Ti in place of Al", "Ti in place of Ni", "W in place of Al", "W in place of Ni", "Zn in place of Ni"], "about": "Landauer transmission from plane-wave DFT, in r²SCAN, PBEsol and LAK (the meta-GGA of Lebeda, Aschebrock and Kümmel), across one flat, ordered boundary that r²SCAN relaxed from potentials' proposals. The resistance leaves out the perfect crystals' ballistic one. We found no usable measurement of what a known amount of an impurity adds to a boundary's resistance. On elemental metals' clean boundaries this method missed its lab check, as in earlier studies, since real polycrystals resisted up to several times as much. The guests are an ordered array, relaxed from the lowest site that a dilute search found."}, {"for": ["Co in place of Al", "Co in place of Ni", "Mn in place of Al", "Mn in place of Ni"], "about": "The resistance leaves out the perfect crystals' ballistic one. We found no usable measurement of what a known amount of an impurity adds to a boundary's resistance. On elemental metals' clean boundaries this method missed its lab check, as in earlier studies, since real polycrystals resisted up to several times as much. The guests are an ordered array, relaxed from the lowest site that a dilute search found."}], "members": [{"member": "Al in place of Ni", "note": "The clean boundary has 1.11 fΩ m² in r²SCAN. Few or none of the search's random starts led straight to this form, so a lower one may well exist. In r²SCAN and PBEsol and LAK this cell or the clean one lacks the second, refined self-consistent run, so their difference is less sure.", "r²SCAN": -0.06, "PBEsol": -0.05, "LAK": -0.09}, {"member": "B as an interstitial", "note": "The clean boundary has 1.11 fΩ m² in r²SCAN. Few or none of the search's random starts led straight to this form, so a lower one may well exist. From its start at the searched site the grains slid by 0.6 Å, and neighbours' distances changed by up to 0.6 Å. So the boundary has changed its form, and the added resistance includes that. In r²SCAN and PBEsol and LAK this cell or the clean one lacks the second, refined self-consistent run, so their difference is less sure.", "r²SCAN": 0.33, "PBEsol": 0.3, "LAK": 0.35}, {"member": "C as an interstitial", "note": "The clean boundary has 1.11 fΩ m² in r²SCAN. Few or none of the search's random starts led straight to this form, so a lower one may well exist. In r²SCAN and PBEsol and LAK this cell or the clean one lacks the second, refined self-consistent run, so their difference is less sure.", "r²SCAN": 0.1, "PBEsol": 0.12, "LAK": 0.09}, {"member": "Cl in place of Al", "note": "The clean boundary has 1.11 fΩ m² in r²SCAN. Few or none of the search's random starts led straight to this form, so a lower one may well exist. In r²SCAN and PBEsol and LAK this cell or the clean one lacks the second, refined self-consistent run, so their difference is less sure.", "r²SCAN": 0.41, "PBEsol": 0.38, "LAK": 0.42}, {"member": "Cl in place of Ni", "note": "The clean boundary has 1.11 fΩ m² in r²SCAN. Few or none of the search's random starts led straight to this form, so a lower one may well exist. From its start at the searched site the grains slid by 0.9 Å, and neighbours' distances changed by up to 1.3 Å. So the boundary has changed its form, and the added resistance includes that. In r²SCAN and PBEsol and LAK this cell or the clean one lacks the second, refined self-consistent run, so their difference is less sure.", "r²SCAN": 1.03, "PBEsol": 0.87, "LAK": 1.19}, {"member": "Co in place of Al", "r²SCAN": 0.18, "PBEsol": 0.07, "LDA": 0.05}, {"member": "Co in place of Ni", "r²SCAN": 0.05, "PBEsol": 0.0, "LDA": 0.01}, {"member": "Cu in place of Al", "note": "The clean boundary has 1.11 fΩ m² in r²SCAN. Few or none of the search's random starts led straight to this form, so a lower one may well exist. In r²SCAN and PBEsol and LAK this cell or the clean one lacks the second, refined self-consistent run, so their difference is less sure.", "r²SCAN": 0.0, "PBEsol": 0.02, "LAK": -0.01}, {"member": "Cu in place of Ni", "note": "The clean boundary has 1.11 fΩ m² in r²SCAN. Few or none of the search's random starts led straight to this form, so a lower one may well exist. In r²SCAN and PBEsol and LAK this cell or the clean one lacks the second, refined self-consistent run, so their difference is less sure.", "r²SCAN": -0.12, "PBEsol": -0.11, "LAK": -0.14}, {"member": "F as an interstitial", "note": "The clean boundary has 1.11 fΩ m² in r²SCAN. Few or none of the search's random starts led straight to this form, so a lower one may well exist. In r²SCAN and PBEsol and LAK this cell or the clean one lacks the second, refined self-consistent run, so their difference is less sure.", "r²SCAN": 0.51, "PBEsol": 0.45, "LAK": 0.57}, {"member": "H as an interstitial", "note": "The clean boundary has 1.11 fΩ m² in r²SCAN. Few or none of the search's random starts led straight to this form, so a lower one may well exist. In r²SCAN and PBEsol and LAK this cell or the clean one lacks the second, refined self-consistent run, so their difference is less sure.", "r²SCAN": 0.02, "PBEsol": 0.02, "LAK": 0.02}, {"member": "Mg in place of Ni", "note": "The clean boundary has 1.11 fΩ m² in r²SCAN. Few or none of the search's random starts led straight to this form, so a lower one may well exist. In r²SCAN and PBEsol and LAK this cell or the clean one lacks the second, refined self-consistent run, so their difference is less sure.", "r²SCAN": -0.03, "PBEsol": -0.03, "LAK": -0.06}, {"member": "Mn in place of Al", "r²SCAN": 0.08, "PBEsol": 0.14, "LDA": 0.17}, {"member": "Mn in place of Ni", "r²SCAN": 0.12, "PBEsol": 0.07, "LDA": 0.05}, {"member": "Mo in place of Al", "note": "The clean boundary has 1.11 fΩ m² in r²SCAN. Few or none of the search's random starts led straight to this form, so a lower one may well exist. In r²SCAN and PBEsol and LAK this cell or the clean one lacks the second, refined self-consistent run, so their difference is less sure.", "r²SCAN": 0.54, "PBEsol": 0.57, "LAK": 0.47}, {"member": "Mo in place of Ni", "note": "The clean boundary has 1.11 fΩ m² in r²SCAN. Few or none of the search's random starts led straight to this form, so a lower one may well exist. In r²SCAN and PBEsol and LAK this cell or the clean one lacks the second, refined self-consistent run, so their difference is less sure.", "r²SCAN": 0.28, "PBEsol": 0.27, "LAK": 0.26}, {"member": "N as an interstitial", "note": "The clean boundary has 1.11 fΩ m² in r²SCAN. Few or none of the search's random starts led straight to this form, so a lower one may well exist. In r²SCAN and PBEsol and LAK this cell or the clean one lacks the second, refined self-consistent run, so their difference is less sure.", "r²SCAN": 0.54, "PBEsol": 0.48, "LAK": 0.62}, {"member": "Ni in place of Al", "note": "The clean boundary has 1.11 fΩ m² in r²SCAN. Few or none of the search's random starts led straight to this form, so a lower one may well exist. In r²SCAN and PBEsol and LAK this cell or the clean one lacks the second, refined self-consistent run, so their difference is less sure.", "r²SCAN": 0.09, "PBEsol": 0.1, "LAK": 0.09}, {"member": "O as an interstitial", "note": "The clean boundary has 1.11 fΩ m² in r²SCAN. Few or none of the search's random starts led straight to this form, so a lower one may well exist. In r²SCAN and PBEsol and LAK this cell or the clean one lacks the second, refined self-consistent run, so their difference is less sure.", "r²SCAN": 0.01, "PBEsol": 0.0, "LAK": 0.02}, {"member": "P in place of Al", "note": "The clean boundary has 1.11 fΩ m² in r²SCAN. Few or none of the search's random starts led straight to this form, so a lower one may well exist. From its start at the searched site the grains slid by 0.4 Å, and neighbours' distances changed by up to 0.2 Å. So the boundary has changed its form, and the added resistance includes that. In r²SCAN and PBEsol and LAK this cell or the clean one lacks the second, refined self-consistent run, so their difference is less sure.", "r²SCAN": 0.06, "PBEsol": 0.06, "LAK": 0.04}, {"member": "P in place of Ni", "note": "The clean boundary has 1.11 fΩ m² in r²SCAN. Few or none of the search's random starts led straight to this form, so a lower one may well exist. In r²SCAN and PBEsol and LAK this cell or the clean one lacks the second, refined self-consistent run, so their difference is less sure.", "r²SCAN": 0.16, "PBEsol": 0.17, "LAK": 0.15}, {"member": "Ru in place of Al", "note": "The clean boundary has 1.11 fΩ m² in r²SCAN. Few or none of the search's random starts led straight to this form, so a lower one may well exist. In r²SCAN and PBEsol and LAK this cell or the clean one lacks the second, refined self-consistent run, so their difference is less sure.", "r²SCAN": 0.37, "PBEsol": 0.37, "LAK": 0.38}, {"member": "Ru in place of Ni", "note": "The clean boundary has 1.11 fΩ m² in r²SCAN. Few or none of the search's random starts led straight to this form, so a lower one may well exist. In r²SCAN the guest hardly binds to this boundary, if at all, so it wouldn't gather there. Its site lies 1.4 Å from the plane. In r²SCAN and PBEsol and LAK this cell or the clean one lacks the second, refined self-consistent run, so their difference is less sure.", "r²SCAN": 0.03, "PBEsol": 0.03, "LAK": 0.02}, {"member": "S in place of Al", "note": "The clean boundary has 1.11 fΩ m² in r²SCAN. Few or none of the search's random starts led straight to this form, so a lower one may well exist. From its start at the searched site the grains slid by 0.5 Å, and neighbours' distances changed by up to 0.3 Å. So the boundary has changed its form, and the added resistance includes that. In r²SCAN and PBEsol and LAK this cell or the clean one lacks the second, refined self-consistent run, so their difference is less sure.", "r²SCAN": 0.15, "PBEsol": 0.14, "LAK": 0.15}, {"member": "S in place of Ni", "note": "The clean boundary has 1.11 fΩ m² in r²SCAN. Few or none of the search's random starts led straight to this form, so a lower one may well exist. From its start at the searched site the grains slid by 0.8 Å, and neighbours' distances changed by up to 1.1 Å. So the boundary has changed its form, and the added resistance includes that. In r²SCAN and PBEsol and LAK this cell or the clean one lacks the second, refined self-consistent run, so their difference is less sure.", "r²SCAN": 0.42, "PBEsol": 0.37, "LAK": 0.46}, {"member": "Si in place of Al", "note": "The clean boundary has 1.11 fΩ m² in r²SCAN. Few or none of the search's random starts led straight to this form, so a lower one may well exist. In r²SCAN and PBEsol and LAK this cell or the clean one lacks the second, refined self-consistent run, so their difference is less sure.", "r²SCAN": -0.09, "PBEsol": -0.08, "LAK": -0.11}, {"member": "Si in place of Ni", "note": "The clean boundary has 1.11 fΩ m² in r²SCAN. Few or none of the search's random starts led straight to this form, so a lower one may well exist. In r²SCAN and PBEsol and LAK this cell or the clean one lacks the second, refined self-consistent run, so their difference is less sure.", "r²SCAN": 0.0, "PBEsol": 0.01, "LAK": -0.03}, {"member": "Sn in place of Ni", "note": "The clean boundary has 1.11 fΩ m² in r²SCAN. Few or none of the search's random starts led straight to this form, so a lower one may well exist. In r²SCAN and PBEsol and LAK this cell or the clean one lacks the second, refined self-consistent run, so their difference is less sure.", "r²SCAN": 0.23, "PBEsol": 0.21, "LAK": 0.22}, {"member": "Ta in place of Al", "note": "The clean boundary has 1.11 fΩ m² in r²SCAN. Few or none of the search's random starts led straight to this form, so a lower one may well exist. In r²SCAN and PBEsol and LAK this cell or the clean one lacks the second, refined self-consistent run, so their difference is less sure.", "r²SCAN": 0.33, "PBEsol": 0.34, "LAK": 0.33}, {"member": "Ta in place of Ni", "note": "The clean boundary has 1.11 fΩ m² in r²SCAN. Few or none of the search's random starts led straight to this form, so a lower one may well exist. In r²SCAN and PBEsol and LAK this cell or the clean one lacks the second, refined self-consistent run, so their difference is less sure.", "r²SCAN": 0.08, "PBEsol": 0.08, "LAK": 0.05}, {"member": "Ti in place of Al", "note": "The clean boundary has 1.11 fΩ m² in r²SCAN. Few or none of the search's random starts led straight to this form, so a lower one may well exist. In r²SCAN and PBEsol and LAK this cell or the clean one lacks the second, refined self-consistent run, so their difference is less sure.", "r²SCAN": 0.25, "PBEsol": 0.25, "LAK": 0.25}, {"member": "Ti in place of Ni", "note": "The clean boundary has 1.11 fΩ m² in r²SCAN. Few or none of the search's random starts led straight to this form, so a lower one may well exist. In r²SCAN and PBEsol and LAK this cell or the clean one lacks the second, refined self-consistent run, so their difference is less sure.", "r²SCAN": 0.09, "PBEsol": 0.07, "LAK": 0.09}, {"member": "W in place of Al", "note": "The clean boundary has 1.11 fΩ m² in r²SCAN. Few or none of the search's random starts led straight to this form, so a lower one may well exist. In r²SCAN and PBEsol and LAK this cell or the clean one lacks the second, refined self-consistent run, so their difference is less sure.", "r²SCAN": 0.42, "PBEsol": 0.46, "LAK": 0.4}, {"member": "W in place of Ni", "note": "The clean boundary has 1.11 fΩ m² in r²SCAN. Few or none of the search's random starts led straight to this form, so a lower one may well exist. In r²SCAN and PBEsol and LAK this cell or the clean one lacks the second, refined self-consistent run, so their difference is less sure.", "r²SCAN": 0.26, "PBEsol": 0.24, "LAK": 0.24}, {"member": "Zn in place of Ni", "note": "The clean boundary has 1.11 fΩ m² in r²SCAN. Few or none of the search's random starts led straight to this form, so a lower one may well exist. In r²SCAN and PBEsol and LAK this cell or the clean one lacks the second, refined self-consistent run, so their difference is less sure.", "r²SCAN": -0.1, "PBEsol": -0.09, "LAK": -0.12}], "agreement": {"margin": 0.033, "PBEsol against r²SCAN": {"on_each_member's_sign": {"agree": 28, "disagree": 0, "too_close_to_tell": 7}, "on_each_pair's_order": {"agree": 514, "disagree": 3, "too_close_to_tell": 78}, "mean_difference": -0.0126, "mean_absolute_difference_as_percent_of_the_mean_size": 12.5, "mean_absolute_difference_in_changes_between_members_as_percent_of_their_mean_size": 16.4}, "LAK against r²SCAN": {"on_each_member's_sign": {"agree": 25, "disagree": 0, "too_close_to_tell": 6}, "on_each_pair's_order": {"agree": 416, "disagree": 0, "too_close_to_tell": 49}, "mean_difference": 0.000323, "mean_absolute_difference_as_percent_of_the_mean_size": 10.8, "mean_absolute_difference_in_changes_between_members_as_percent_of_their_mean_size": 13.9}, "LDA against r²SCAN": {"on_each_member's_sign": {"agree": 3, "disagree": 0, "too_close_to_tell": 1}, "on_each_pair's_order": {"agree": 2, "disagree": 2, "too_close_to_tell": 2}, "mean_difference": -0.0375, "mean_absolute_difference_as_percent_of_the_mean_size": 76.7, "mean_absolute_difference_in_changes_between_members_as_percent_of_their_mean_size": 160.5}}}]}